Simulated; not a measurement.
{"step": "H in the O vacancy → the vacancy + H on a nearby anion, in a cell of charge +1", "site": "a vacancy of O", "place": "1.9 Å into the amorphous Al₂O₃ from interface 2, bixbyite In₂O₃(001) over amorphous Al₂O₃", "stack": "amorphous Al₂O₃ on bixbyite In₂O₃(001)", "series": ["the reactions of one O vacancy (at O111, a vacancy of O) in a stack of amorphous Al₂O₃ on bixbyite In₂O₃(001), by the reagent", "the step H in the O vacancy → the vacancy + H on a nearby anion, in a cell of charge +1, at the O vacancy of amorphous Al₂O₃ in a stack of amorphous Al₂O₃ on bixbyite In₂O₃(001), by its depth at interface 2, bixbyite In₂O₃(001) over amorphous Al₂O₃"], "model": "The clean cell has 230 atoms and is 10.2 × 10.2 Å in the plane. It repeats 15 Å of bixbyite In₂O₃ and 12 Å of amorphous Al₂O₃, with no vacuum. The periodic stack has 15 Å of bixbyite In₂O₃(001), at its own lattice, and 12 Å of amorphous Al₂O₃, with two abrupt interfaces and no hydrogen. The glass was melted and quenched between the crystal's faces, with springs to keep the crystal whole, on the learned potential NEP89, and then annealed on the learned potential PET-MAD, while a restraint kept the layers from polarising along the normal. This one was chosen from 8 that r²SCAN relaxed, by their energies, gaps, built-in fields and odd coordinations. r²SCAN aged it by keeping whichever of 140 local disturbances lowered it, and relaxed its atoms and its period. It is one model of many possible local structures. The disorder of so small a cell leaves a built-in field of about 0.5 V/nm in the film, in HSE06, which shifts its levels with depth.", "method": "Plane-wave PAW DFT in our DFT code, with waves that fade out about a cutoff of 510 eV and end at 561, the one k-point (¼, ¼, ¼) and 0.01 eV of Gaussian smearing. A model of springs sketched routes for this step, with its possible partners and the sides from which they meet. A learned potential followed those, and proposed 4 routes. The meta-GGA r²SCAN took a single point at each one's top, and relaxed the ends of the lowest 3, with all atoms free in a fixed lattice. It ran a climbing-image nudged elastic band of five inner images on 2 of them, and the one with about the lowest top is given, with a preference for the named bonds and for low ends. The screened hybrid HSE06 then relaxed that route's ends and band again. The values in the double range-separated hybrid HISS are single points on HSE06's structures. A charge's periodic images are removed by this study's own solution of Komsa and Pasquarello's model for layered dielectrics. A band edge is the bulk's in the same functional, lined up by the potential in its layer. Every functional's start, top and end were solved with a search for lower electronic states. This is one step at one site of one model, and another mechanism can be lower. The energies have no vibrations, tunnelling or temperature.", "known_errors": "Against 10 measured activation energies of H₂'s reaction with dangling bonds and of the H's loss, with zero-point terms, HSE06 was 0.35 eV off on average (16% of their size). That missed our marks, but beat predicting no change between like cases. The others' mean misses were: HISS 0.36 eV (17%), r²SCAN 0.39 eV (18%). At the Si and Ge of a channel, its barriers counted from H₂ in the gas were on average 0.33 eV too low (21%), and its energies to free an H atom 0.48 eV too high (18%). Some of the measured barriers count from H₂ dissolved in the oxide, which could move that first error by 0.1 eV (6%) either way. Those are all in Si, SiGe, SiC or SiO₂, and no other material's, passivant's or step's energy was checked. In 162 cases drawn at random, a wider search from another seed found a top over 0.1 eV lower in r²SCAN for 11, by up to 1.05 eV (65% of its barrier). In 124 cases, VASP's r²SCAN barrier on the same structures differed by 0.01 eV on average (0.9%).", "notes": ["The two paths differ in whether Al150–O196 changes, so some of the functionals' spread may come from that.", "In HSE06, HISS and r²SCAN the end has two electrons in the stack's own bands, or on atoms further from the site. Its energy then may depend on this thin cell, so no barrier or reaction energy uses it."], "conventions": "The reaction energy is the end's less the start's. Each is this route's own local minimum, with the reactants or the products side by side, and their lowest form can lie well under it. Atoms keep their numbers in the clean stack, but for added ones and the site's own H, which follow those, and z runs across the layers. Each near atom is given in one periodic image, so a bond may cross the cell's edge. An IAO charge is an atom's charge in our DFT code's intrinsic atomic orbitals. This thin cell's gap is wider than the bulk's, so it can hold a carrier on atoms that it would leave in a thick layer.", "bonds_in_HSE06": {"broken": ["In7–O185", "Al123–H231", "Al124–H231", "Al128–O228", "Al133–O221", "Al150–O196"], "formed": ["O109–Al142", "Al124–O228", "Al127–O194", "Al152–O187", "Al154–O175", "O185–H231"]}, "barrier_eV": {"HSE06": 2.19, "HISS": 2.57, "r²SCAN": 2.18}, "agreement_of_the_functionals": {"spread_of_the_barrier": "0.39 eV, or 18% of HSE06's barrier"}, "paths": {"HSE06": {"distance_along_it_angstrom": [0.0, 0.82, 1.88, 2.88, 3.95, 4.87, 5.95], "uncorrected_energy_eV": [0.0, 0.21, 2.18, 1.49, 1.59, 1.08, 0.73], "lengths_angstrom": {"In7–O185": [2.2, 2.22, 2.42, 2.66, 2.67, 2.63, 2.66], "O109–Al142": [2.9, 2.77, 2.76, 2.77, 2.52, 2.22, 2.1], "Al123–H231": [1.85, 1.9, 2.4, 2.87, 3.22, 3.17, 3.11], "Al124–O228": [2.83, 2.82, 2.82, 2.87, 2.68, 1.85, 1.76], "Al124–H231": [1.61, 1.6, 2.05, 2.84, 3.12, 3.23, 3.24], "Al127–O194": [2.47, 2.53, 2.54, 2.55, 2.43, 2.36, 2.06], "Al128–O228": [1.85, 1.84, 1.83, 1.81, 1.9, 2.67, 3.38], "Al133–O221": [2.01, 2.01, 2.01, 2.0, 2.04, 2.17, 2.67], "Al150–O196": [2.05, 2.05, 2.05, 2.05, 2.03, 2.11, 2.37], "Al152–O187": [2.57, 2.45, 2.39, 2.22, 2.16, 2.18, 2.16], "Al154–O175": [2.91, 2.4, 2.05, 2.02, 2.01, 1.98, 1.98], "Al154–H231": [2.3, 2.36, 2.07, 2.36, 2.42, 2.41, 2.44], "O185–H231": [2.68, 2.45, 1.26, 0.98, 0.97, 0.97, 0.97]}}, "r²SCAN": {"distance_along_it_angstrom": [0.0, 0.88, 1.86, 2.86, 3.73, 4.59, 5.52], "uncorrected_energy_eV": [0.0, 0.27, 2.17, 1.57, 1.43, 0.91, 0.68], "lengths_angstrom": {"In7–O185": [2.21, 2.23, 2.41, 2.61, 2.6, 2.57, 2.6], "O109–Al142": [2.95, 2.8, 2.8, 2.77, 2.53, 2.12, 2.1], "Al123–H231": [1.84, 1.91, 2.42, 3.02, 3.26, 3.15, 3.12], "Al124–O228": [2.82, 2.8, 2.82, 2.82, 2.4, 1.81, 1.76], "Al124–H231": [1.6, 1.61, 2.07, 2.87, 3.19, 3.25, 3.24], "Al127–O194": [2.51, 2.56, 2.57, 2.56, 2.46, 2.36, 2.08], "Al128–O228": [1.84, 1.84, 1.83, 1.83, 1.99, 2.8, 3.34], "Al133–O221": [2.01, 2.02, 2.02, 2.03, 2.06, 2.23, 2.74], "Al152–O187": [2.57, 2.44, 2.38, 2.26, 2.18, 2.19, 2.17], "Al154–O175": [2.9, 2.33, 2.03, 2.03, 2.0, 1.95, 1.97], "Al154–H231": [2.31, 2.36, 2.08, 2.38, 2.43, 2.42, 2.44], "O185–H231": [2.67, 2.37, 1.24, 0.98, 0.97, 0.98, 0.97]}}}, "hydrogen's_vibrations_in_r²SCAN": {"moving_atoms_with_all_others_held": ["H231"], "harmonic_modes_per_cm": {"start": [764, 1080, 1963], "top": ["1326i", 976, 1345], "end": [670, 947, 3498]}, "zero_point_energy_to_add_eV": {"barrier": {"H": -0.092, "D": -0.065}, "reverse_barrier": {"H": -0.173, "D": -0.122}, "reaction_energy": {"H": 0.081, "D": 0.057}}}, "rates": {"about": "Estimates as (kT/h) exp(−barrier/kT), with any zero-point term above, and with no entropy or tunnelling. They are for atoms that already lie as at that end, so the supply of a reactant isn't in them. A barrier under 0.15 eV has none, nor has a path with no top between its ends, or an end that is held or that lies over a dip. The isotope ratio is from the harmonic partition functions of the modes above. An error of 0.1 eV is a factor of 18 at 125 °C, and of 6 at 400 °C.", "forward at 125 °C": {"log10_per_second": {"HSE06": -13.6, "HISS": -18.4, "r²SCAN": -13.5}, "spread_in_decades": 4.9, "rate_over_that_with_D_for_every_moving_H": 2.3}, "forward at 400 °C": {"log10_per_second": {"HSE06": -2.6, "HISS": -5.4, "r²SCAN": -2.5}, "spread_in_decades": 2.9, "rate_over_that_with_D_for_every_moving_H": 1.8}}, "electrons_in_HSE06": {"gap of bixbyite In₂O₃, eV": 2.6, "start": {"iao_charges": {"H231": -0.23, "Al124": 1.2, "Al123": 1.22, "Al154": 1.31, "O185": -0.86}}, "top": {"iao_charges": {"H231": 0.22, "Al124": 0.86, "Al123": 1.13, "Al154": 1.25, "O185": -0.81}, "localised orbitals over the valence edge of bixbyite In₂O₃": [{"eV": 2.2, "spin": "both", "filling": 1.0, "largest_shares": {"H231": 0.23, "Al124": 0.2, "O185": 0.12, "Al123": 0.06}}]}, "end": {"iao_charges": {"H231": 0.39, "Al124": 1.34, "Al123": 1.28, "Al154": 1.28, "O185": -0.76}}}, "ends_in_HSE06": {"start": [{"atom": "H231", "bonds_angstrom": {"Al124": 1.606, "Al123": 1.848}, "bond_angles_degrees": [123.3]}, {"atom": "Al124", "bonds_angstrom": {"H231": 1.606, "O209": 1.736, "O166": 1.75, "O214": 1.754}, "bond_angles_degrees": [90.0, 101.6, 107.0, 108.3, 117.0, 128.5]}, {"atom": "Al123", "bonds_angstrom": {"O167": 1.822, "H231": 1.848, "O228": 1.849, "O179": 1.9, "O189": 1.95, "O207": 2.003}}, {"atom": "Al154", "bonds_angstrom": {"O185": 1.742, "O211": 1.811, "O214": 1.825, "O177": 1.859}, "bond_angles_degrees": [92.9, 102.6, 102.7, 104.4, 112.5, 135.4]}, {"atom": "O185", "bonds_angstrom": {"Al154": 1.742, "In2": 2.118, "In7": 2.201}, "bond_angles_degrees": [94.9, 126.3, 131.0]}], "end": [{"atom": "H231", "bonds_angstrom": {"O185": 0.97}}, {"atom": "Al124", "bonds_angstrom": {"O209": 1.734, "O228": 1.76, "O166": 1.772, "O214": 1.778}, "bond_angles_degrees": [89.3, 100.6, 105.5, 117.3, 122.4, 122.7]}, {"atom": "Al123", "bonds_angstrom": {"O228": 1.797, "O207": 1.824, "O167": 1.851, "O179": 1.879, "O189": 2.002}}, {"atom": "Al154", "bonds_angstrom": {"O211": 1.778, "O214": 1.844, "O185": 1.886, "O177": 1.892, "O175": 1.976}}, {"atom": "O185", "bonds_angstrom": {"H231": 0.97, "Al154": 1.886, "In2": 2.228}, "bond_angles_degrees": [98.4, 113.4, 116.9]}]}, "near_atoms_in_HSE06_angstrom": {"start": {"H231": [-0.75, -0.11, -0.77], "O185": [0.61, 0.3, 1.5], "Al124": [-0.34, 0.72, -2.08], "Al154": [0.02, 1.62, 0.53], "O167": [-0.02, -2.25, 0.1], "O214": [0.79, 1.66, -1.12], "Al123": [-1.52, -1.79, -0.83], "In7": [-0.54, -1.46, 2.15], "O207": [-2.3, -1.2, 0.91], "O177": [-1.67, 1.98, 1.22], "O186": [1.98, -1.53, -1.81], "Al149": [1.61, -2.86, -0.39], "O209": [-1.75, 1.71, -2.31], "O228": [-0.86, -2.02, -2.55], "In2": [2.06, 1.46, 2.52], "O189": [-3.07, -0.75, -1.38], "O211": [1.0, 3.02, 1.13], "O166": [0.49, 0.16, -3.51], "Al155": [0.78, -1.6, -3.12], "O175": [-1.53, 3.77, -0.67], "Al145": [-3.28, 0.91, -1.92], "O192": [2.84, -2.5, 0.98], "O96": [-1.49, -0.1, 3.64], "Al142": [-2.81, 3.07, 0.3], "O93": [0.43, 2.26, 3.78], "O105": [3.08, -0.16, 3.38], "In5": [-0.5, 3.78, 2.53], "Al152": [2.09, 4.27, 0.28], "O187": [2.88, -3.89, -1.12], "Al128": [-1.67, -3.0, -3.88], "O109": [-1.33, -4.84, 1.38], "O221": [-1.02, -2.04, -5.18], "Al150": [0.36, 5.05, -3.84], "O196": [-1.44, -4.59, -4.69], "Al133": [0.59, -2.88, -6.03], "Al127": [2.74, -4.53, -9.12], "O194": [0.72, -4.91, -10.47]}, "top, those over 0.1 Å from the start": {"H231": [0.0, 0.0, 0.0], "O185": [0.41, 0.43, 1.11], "Al124": [-0.27, 0.6, -1.95], "Al154": [-0.16, 2.03, 0.33], "O214": [0.79, 1.86, -1.24], "O177": [-1.75, 2.1, 1.4], "O209": [-1.68, 1.63, -2.34], "In2": [1.99, 1.49, 2.37], "O211": [1.03, 3.13, 1.12], "O175": [-1.29, 3.49, -0.55], "O105": [2.99, -0.13, 3.3], "Al152": [2.15, 4.36, 0.23], "O109": [-1.38, -4.93, 1.34]}, "end, those over 0.1 Å from the start": {"H231": [0.82, -0.16, 0.61], "O185": [0.52, 0.56, 1.2], "Al124": [-0.29, 0.53, -2.35], "Al154": [-0.11, 2.07, 0.26], "O167": [0.12, -1.97, 0.24], "O214": [0.74, 1.49, -1.27], "Al123": [-1.48, -1.8, -0.68], "In7": [-0.68, -1.56, 2.29], "O207": [-2.29, -1.33, 0.88], "O177": [-1.67, 2.1, 1.33], "O186": [2.08, -1.6, -1.85], "O209": [-1.69, 1.55, -2.45], "O228": [-0.57, -1.19, -2.11], "In2": [2.07, 1.57, 2.44], "O211": [1.04, 3.21, 1.01], "O166": [0.72, 0.15, -3.76], "O175": [-1.2, 3.39, -0.73], "Al142": [-2.71, 3.27, 0.41], "O105": [3.0, -0.1, 3.32], "Al152": [2.13, 4.49, 0.17], "O187": [2.87, -4.0, -1.0], "Al128": [-2.08, -3.15, -4.42], "O109": [-1.6, -5.24, 1.09], "O221": [-1.2, -1.79, -4.82], "O196": [-1.58, -4.65, -4.96], "Al133": [0.8, -3.0, -6.11], "Al127": [2.61, -4.52, -9.26], "O194": [0.9, -4.78, -10.38]}}, "other_routes_in_r²SCAN": ["Its top lies 0.18 eV over the given one's."], "run_times": ["r²SCAN relaxation in our DFT code (230 atoms): 73 s on 16 vCPUs (AMD EPYC).", "r²SCAN single point with a search for lower states in our DFT code, 4 runs (230 atoms): 95 to 100 s each on 16 vCPUs (AMD EPYC).", "sketches of the reaction's routes from a model of springs: 5 s on 2 vCPUs (AMD EPYC).", "searches for saddles and their ends with a learned potential, and not DFT (230 atoms): 66 s on one shared H100.", "r²SCAN single point in our DFT code, 4 runs (230 atoms): 39 to 48 s each on 16 vCPUs (AMD EPYC, Intel Xeon).", "r²SCAN relaxation of a reaction's end in our DFT code, 6 runs (230 atoms): 68 to 242 s each on 16 vCPUs (AMD EPYC, Intel Xeon).", "r²SCAN elastic band in our DFT code, 2 runs (230 atoms): 437 to 904 s each on 16 vCPUs (AMD EPYC, Intel Xeon).", "HSE06 relaxation in our DFT code (230 atoms): 186 s on 16 vCPUs (AMD EPYC).", "HSE06 single point with a search for lower states in our DFT code (230 atoms): 371 s on 32 vCPUs (AMD EPYC).", "HSE06 relaxation of a reaction's end in our DFT code, 2 runs (230 atoms): 12 s each on one H200.", "HSE06 elastic band in our DFT code (230 atoms): 101 s on one H200.", "HSE06 single point with a search for lower states in our DFT code, 3 runs (230 atoms): 26 to 34 s each on one H200.", "HISS single point with a search for lower states in our DFT code, 3 runs (230 atoms): 41 to 63 s each on one H200.", "HISS single point with a search for lower states in our DFT code (230 atoms): 462 s on 32 vCPUs (AMD EPYC).", "r²SCAN displacements of hydrogen in our DFT code, 3 runs (230 atoms): 97 to 180 s each on 16 vCPUs (AMD EPYC)."]}